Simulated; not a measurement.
{"formula": "SrHg2O2Cl2", "space_group": "P2_1/c", "property": "point defect", "of": {"defect": "N on O's site", "site": ["O", "4e", 0.3266, 0.0767, 0.9972]}, "method": {"name": "r²SCAN supercell at one k-point, searched from several starting structures in PBEsol, relaxed in VASP, given its energies by single points in our DFT code, corrected for its size, and set against HSE06's band edges", "program": "VASP 6.6.1 for the supercells' structures, with our DFT code for their energies, our DFT code for the band edges and the permittivity, and pydefect 0.10.1 for the correction", "known_error": "Twenty-four acceptors' levels were 0.26 eV from measured ones on average, and mostly too deep; formation energies were 0.5 eV off for Schottky and Frenkel pairs, nearly all in halides, and a like calculation of neutral oxygen vacancies was 0.8 eV off. All those tests but the oxygen vacancies' had VASP's energies for the supercells, and not our DFT code's. The cells weren't relaxed again in our DFT code, which would usually change the energies only slightly. A capture's relaxation and emission peak are more sensitive to that."}, "notes": ["The remaining notes are on the crystal's structure and ground state.", "The gap in r²SCAN is typically 20 to 30% too narrow, by our tests."], "caution": "Some of these results are doubtful; see the notes after them.", "values": {"host_band_gap_eV": 3.08, "stable_charges": null, "transition_levels": [{"charges": "+3/+2", "above_valence_band_eV": null, "below_conduction_band_eV": null}, {"charges": "+2/+1", "above_valence_band_eV": null, "below_conduction_band_eV": null}, {"charges": "+1/0", "above_valence_band_eV": null, "below_conduction_band_eV": null}, {"charges": "0/-1", "above_valence_band_eV": 1.77, "below_conduction_band_eV": 1.31}], "formation_energy_with_fermi_level_at_valence_band_top_eV": {"+3": null, "+2": null, "+1": null, "0": 3.9, "-1": 5.67}, "formation_energy_with_fermi_level_in_mid_gap_eV": null, "growth_for_these_energies": {"chemical_potentials_from_elements_at_0_K_eV": {"N": -1.03, "O": -0.94}, "in_equilibrium_with": ["elemental Hg", "N₂ gas at 1000 K and 1 bar", "solid SrCl₂ from the Materials Project"]}, "unpaired_electrons": {"+3": null, "+2": null, "+1": 0, "0": 1, "-1": 0}, "capture_of_a_carrier": {"charge_before": -1, "captures": "hole", "zero_phonon_line_eV": 1.77, "relaxation_energy_eV": 0.84, "mean_phonon_energy_meV": 23, "huang_rhys_factor": 37.0, "classical_barrier_to_nonradiative_capture_eV": 0.26, "emission_peak_if_radiative_eV": 0.93, "emission_width_at_300_K_eV": 0.51}}, "structure": {"cell": {"a": 8.297, "b": 7.103, "c": 11.597, "beta": 122.32}, "sites": [["Sr", "4e", 0.1523, 0.1236, 0.3752], ["Hg", "4e", 0.233, 0.5629, 0.6051], ["Hg", "4e", 0.397, 0.6696, 0.3658], ["O", "4e", 0.1522, 0.6827, 0.7288], ["O", "4e", 0.3266, 0.0767, 0.9972], ["Cl", "4e", 0.0924, 0.1777, 0.6273], ["Cl", "4e", 0.4572, 0.6024, 0.1137]], "relaxed_in": "r²SCAN", "starting_structure": "a calculated one from the Materials Project"}, "ground_state": {"method": "r²SCAN", "program": "our DFT code", "energy_above_hull_meV_per_atom": 0, "magnetic_order": "none"}, "notes_on_the_results": {"notes": ["Charges from +3 to −1 were calculated, in a supercell of 56 atoms whose images lie 10.9 Å apart. There, at one mean-value k-point, away from Γ, VASP relaxed 19 defect structures with PBEsol, and then, with r²SCAN, the best at each charge that the defect held. A relaxation stops, often at its first step in the second functional, once it is predicted to gain under 4 meV more in the first or 8 meV in the second, and that gain is counted. One that runs out of steps may have up to 50 meV left. The size correction (after Kumagai and Oba) uses a static permittivity of 9.7 to 10.9 by axis. Of two sites it is on the one that is lowest at a charge of −1, by 0.52 eV in PBEsol. Its other charges were started only there, and on another site its levels may differ.", "Aligned by the mean electrostatic potential, HSE06's valence-band top lies 0.58 eV below r²SCAN's, and its conduction-band bottom 0.34 eV above r²SCAN's, whose gap is 2.16 eV with the supercell's settings. These values leave out spin–orbit coupling, which narrows the ground state's gap by 0.03 eV. Unless it is said below, a deep level stays put while those edges move, so its depth changes by that edge's shift.", "The formation energies and levels are from single points in our DFT code with r²SCAN, at the same k-point, on the structures that VASP relaxed: the perfect cell's and the defect's at charges of +3, +2, +1, 0 and −1. The elements' energies are our DFT code's too, as the chemical potentials are. The structures, the spins, the orbitals that decide which states count and the relaxation that follows a capture are VASP's. So are r²SCAN's own gap and band edges above, and the energy by which the perfect crystal traps a carrier, which therefore compares only roughly with the energies here.", "At a charge of −1, it has 3 Hg at 2.06 to 2.11 Å and 1 Sr at 2.55 Å, where O had 2 Hg at 2.05 to 2.08 Å and 1 Sr at 2.54 Å, and one Hg atom has moved 0.7 Å towards the defect's site. At a charge of 0, with one unpaired electron and 73% of the atoms' spin on one N, it has 3 Hg at 2.06 to 2.46 Å and 1 Sr at 2.70 Å, where O had 3 Hg at 2.05 to 2.58 Å and 1 Sr at 2.54 Å. At a charge of +2, with one unpaired electron and 91% of the atoms' spin on one N and one O, it has 1 O at 1.32 Å and 2 Hg at 2.05 to 2.17 Å, where O had 2 Hg at 2.05 to 2.08 Å and 1 Sr at 2.54 Å (of which 1 Sr is now 3.53 Å away), and lies 0.9 Å off the site, and one O atom has moved 1.2 Å towards the defect's site. At a charge of +3, with two unpaired electrons and 73% of the atoms' spin on one O and one N, it has 1 O at 1.24 Å and 2 Hg at 2.18 to 2.22 Å, where O had 2 Hg at 2.05 to 2.08 Å and 1 Sr at 2.54 Å (of which 1 Sr is now 3.55 Å away), and lies 0.6 Å off the site, and one O atom has moved 1.8 Å towards the defect's site.", "By these energies the crystal can't form from Cl₂ and O₂ at 1000 K and 1 bar (−1.20 eV for Cl and −1.10 eV for O), so the growth that needs the least of those gases is taken, whether or not it is the best.", "At a charge of −1 the defect can capture a hole from the valence-band top, which frees 1.77 eV. The atoms then move, by 10.9 amu^½ Å in mass-weighted distance, and give 0.84 eV to phonons, so the emission peaks at 0.93 eV. Of that relaxation, 0.26 eV is the correction for the cell's size, mostly for the ions' polarisation beyond it. The motion and its forces are only those within the cell. By the forces that set off that motion, the phonons' mean energy is 23 meV, and so the Huang–Rhys factor is 37. That makes the band 0.32 eV wide at half its height in the cold, and 0.51 eV at 300 K. The two states' parabolas cross 0.26 eV up, which is the classical barrier to capture without light. Any error in HSE06's gap passes into these energies. Stiff modes rule the phonons' mean energy, so the Huang–Rhys factor is a lower bound. The hole is taken from its band's edge, though by this method it first traps itself in this crystal, by 0.36 eV, which would lower the zero-phonon line by as much. In our tests in GaN, this method's emission peaks were 0.15 to 0.9 eV too low.", "The spin isn't settled, since with no unpaired electrons the charge of +3 lies only about 0.07 eV higher than with two.", "The closed shell at a charge of +1 came out unstable beside a stable open one, from whose structure it wasn't started. So a lower form or spin of it may have been missed, and its energy and levels aren't settled. That charge may be the lowest in mid-gap, so the energy there isn't settled.", "These numbers aren't settled, and are only for information. With the Fermi level at the valence-band top, the formation energy came out at 3.24 eV at a charge of +1.", "By this method, the last hole at a charge of +3 is bound hardly more deeply, if at all, than one that traps itself in the perfect crystal, which gains 0.36 eV with its self-interaction avoided. So it may belong or pass to the host, and that charge may not be stable. Its structure at a charge of +1 isn't described here, and may differ by bonds that are broken or made. Each charge's spin was chosen at a k-point that splits degenerate levels, and in PBEsol unless another came close there, so a higher one may be the true one. Only the nearest neighbours are listed, so longer bonds may be left out. HSE06 often makes so wide a gap too narrow, by a few tenths of an eV or, in the widest, by over 2 eV, so levels may lie further from one edge or both than is given, and one just inside the true gap may be missed. The edges' error also passes into the formation energies of charged states, and of those with a shallow or localised carrier.", "With two or more holes, this defect may have a lower structure than the search found, since the atoms around it can then bond or move in more ways than were tried. So the values that this is likeliest to change aren't given, and the others are for the structures that were found."]}, "run_times": {"this_property": ["Our DFT code, r²SCAN single point (28 atoms, 18 k-points): 21 s on 4 vCPUs (Intel Xeon).", "Our DFT code, HSE06 single point with band energies (28 atoms, 18 k-points, bands at 1 k-point): 3.6 min on 32 vCPUs (Intel Xeon).", "Our DFT code, r²SCAN single point with band energies (28 atoms, 36 k-points, bands at 4 k-points): 13 s on 16 vCPUs (AMD EPYC).", "Our DFT code, r²SCAN DFPT Γ-point phonons, permittivity and Born charges with their ground state (28 atoms, 36 k-points, further k-points of its own for the field's response): 4.4 min on 16 vCPUs (Intel Xeon).", "pydefect, finite-size charge corrections, 22 runs: 2 to 3 s each on 4 vCPUs (AMD EPYC), summing to 51 s.", "Our DFT code, r²SCAN single point, 6 runs (56 atoms, 1 k-point): from 40 s (charged cell) to 2.1 min (spin-polarised, charged cell) on 4 vCPUs (Intel Xeon), summing to 8.8 min.", "Its runs, timed or not, include those on the perfect crystal, and any on an element, but not those behind its hull of competing phases."]}}